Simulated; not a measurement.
{"formula": "Ca6ON2F3", "space_group": "C2/m", "property": "orbital make-up of the electronic states", "method": {"name": "r²SCAN, with Löwdin's projections of the states", "program": "our DFT code", "known_error": "In our tests on 61 crystals, our DFT code and VASP agreed within 0.05 eV on a centre and 1 point on a share nine times in ten, but another choice of orbitals often changes a share by 10 to 60% of itself, and typically moves a centre by 0.1 eV, or by 0.3 for an early metal's d and 0.7 for a metal's p."}, "notes": ["Our DFT code projects the states on free atoms' orbitals, made orthogonal by Löwdin's method, and our own script averages over energy, so counts and shares are approximate.", "A shell's centre is the mean energy of the middle 80% of its filled states, over all its element's atoms, and its marks are the means around their 10% and 90% points. Its count includes its share of the bonds, so a formally empty shell has one too.", "What a shell has below the lowest energy that is counted, as in the 2s bands of N, O and F, is left out, so its count can be short.", "Energies are from the valence-band top, and states are counted down to −12 eV. A shell may have gaps between its marks, so its centre is a mean and needn't be a level. Weight in a distant band can pull a mark far out, and the centre too.", "The shares of the highest filled and the lowest empty state are means over any states that are degenerate with them. Those within 0.3 eV can differ, since a flatter band nearby can outweigh that state.", "The empty d shell of Ca is projected on for the shares, and not for the counts.", "The d shell of Ca is wide enough to take in part of the neighbours' states, so its weight in the filled states can be too high.", "The remaining notes are on the crystal's structure and ground state.", "r²SCAN can choose the wrong magnetic order, or give one to a crystal that really has none."], "caution": "Some of these results are doubtful; see the notes after them.", "values": {"filled_shells": {"O 2p": {"electrons_per_atom": 5.4, "centre_eV": -4.59, "lower_mark_eV": -4.7, "upper_mark_eV": -4.4}, "N 2p": {"electrons_per_atom": 4.9, "centre_eV": -2.34, "lower_mark_eV": -2.8, "upper_mark_eV": -1.9}, "F 2p": {"electrons_per_atom": 5.8, "centre_eV": -7.64, "lower_mark_eV": -8.0, "upper_mark_eV": -7.1}}, "shares_within_0.3_eV_of_the_valence_band_top_percent": {"Ca 3d": 43, "N 2p": 5, "F 2p": 3, "O 2p": 2, "the rest": 47}, "shares_within_0.3_eV_of_the_conduction_band_bottom_percent": {"Ca 3d": 63, "N 2p": 2, "F 2p": 1, "O 2p": 1, "the rest": 33}, "shares_of_the_highest_filled_state_percent": {"Ca 3d": 49, "F 2p": 4, "N 2p": 3, "O 2p": 2, "the rest": 42}, "shares_of_the_lowest_empty_state_percent": {"Ca 3d": 36, "N 2p": 2, "F 2p": 1, "O 2p": 1, "the rest": 59}}, "structure": {"cell": {"a": 5.962, "b": 10.833, "c": 6.037, "beta": 105.02}, "sites": [["Ca", "4i", 0.2825, 0, 0.7852], ["Ca", "8j", 0.2236, 0.1674, 0.2253], ["O", "2a", 0, 0, 0], ["N", "4g", 0, 0.334, 0], ["F", "2d", 0, 0.5, 0.5], ["F", "4h", 0, 0.2244, 0.5]], "relaxed_in": "r²SCAN", "starting_structure": "a calculated one from the Alexandria database"}, "ground_state": {"method": "r²SCAN", "program": "our DFT code", "energy_above_hull_meV_per_atom": 77, "magnetic_order": "antiferromagnetic"}, "notes_on_the_results": {"notes": ["The rest of the states lies in shells that aren't named, such as most elements' outer s, or in no orbital, as between the atoms. At the valence-band top and lowest empty state it is so large that the named shells are a poor description. Most metals' empty p shells aren't projected on, so their neighbours' counts and shares take in part of that weight.", "The remaining notes are on the crystal's structure and ground state.", "Each spin is spread over several atoms or lies between them. The spin density's absolute value adds up to 0.91 μB per formula unit, and the moments within atomic spheres, without their signs, to 0.16. The state that counts as parallel spins has a net moment of 1.00 μB per formula unit."]}, "run_times": {"this_property": ["Our DFT code, r²SCAN single point with density of states, 2 runs (24 atoms, 100 k-points, 560-point k-mesh for the density of states, spin-polarised): 2.0 to 2.3 min each on 16 vCPUs (Intel Xeon).", "Of these, the runs added for the analysis of the shells (methods run: r²SCAN) used 31 vCPU-minutes.", "Of these, the runs added for the analysis of the band edges (methods run: r²SCAN) used 36 vCPU-minutes.", "A calculation may also rest on runs that weren't added for it."]}}